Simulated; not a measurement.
{"material": "Hg₀.₁₈₇₅Cd₀.₈₁₂₅S₀.₅₆₂₅Te₀.₄₃₇₅/GaSb on GaSb(110)", "family": "junctions between semiconductors of different families", "design": {"substrate": "GaSb", "face": "110", "first": "Hg0.1875Cd0.8125S0.5625Te0.4375", "second": "GaSb"}, "junction": "Hg₀.₁₈₇₅Cd₀.₈₁₂₅S₀.₅₆₂₅Te₀.₄₃₇₅/GaSb on GaSb(110)", "substrate": "GaSb", "face": "110", "method": "VASP. Each layer is strained to the substrate's lattice and relaxed in r²SCAN+rVV10. Its band edges are HSE06's, plus the shift that spin–orbit coupling gives the valence edge in r²SCAN. A superlattice of the two, relaxed in r²SCAN, lines them up. An alloy's conduction edge is the centre of its lowest unfolded valley. Its valence edge comes from the centre of its cell's three top levels, split again by the standard three-band formula, with its parents' calculated splitting under this strain and the cell's own strength of spin–orbit coupling.", "check_against_measurements": {"summary": "Against 14 measured junctions between families, the barrier for holes missed by 0.38 eV on average and by up to 0.75. Ten have germanium or its tin alloy as one side, six of them from one laboratory, and all ten steps came out too large in size. Only two join a III–V to a II–VI, and both came out about 0.2 eV too small. The other two, with silicon and copper chloride, came out 0.6 eV too small, and silicon-rich layers were left out of these rules after that was seen. Ten were measured on (001), where the offset depends on the interface's make-up, and all were calculated on (110). Barriers for electrons missed by 0.34 on average, their changes were no better than predicting none, and the gaps weren't scored.", "properties": {"barrier for holes": {"bar": "missed, with values 0.38 eV off on average against a bar of 0.34, though its error in a change is 0.17 where predicting no change has 0.49", "least_change_taken_as_resolved": "0.65 eV"}}, "failed": {"barrier for electrons": "an error in a change of 0.34 eV, against a bar of 0.17 and 0.33 for predicting no change"}}, "limits": "The atoms are at rest and the interfaces abrupt. Each layer is taken as coherent and uniform, whether or not it could be grown so. This method's gaps are mostly too small, by up to about 0.3 eV in cubic III–V compounds, 0.5 in cubic II–VI ones and 0.9 in ZnO, so it can close a narrow gap that is really open. Real interfaces between families mix and dope each other, which is left out. Against the centre of the top levels in cells of 256 atoms, in r²SCAN without spin–orbit coupling, an alloy's valence edge was mostly within 0.04 eV, but up to 0.12 too low in alloys of very unlike anions, whose highest, partly localised level lay up to 0.18 above it. The small cell also mixes the valleys, so the conduction edge can lie 0.3 eV above the cell's lowest level, and is then uncertain by about 0.1.", "definition": "A barrier is the step in energy that a carrier meets in passing from the first layer into the second, as the mean of the superlattice's two interfaces. For electrons it is the second layer's conduction edge less the first's, and for holes the first layer's valence edge less the second's.", "barriers_eV": {"HSE06": {"electrons": 0.601, "holes": -0.957}, "HSE06 with spin–orbit coupling": {"electrons": 0.601, "holes": -1.029}}, "alignment_as_calculated": "of type III (a broken gap), with electrons in the first layer and holes in the second, whose edges overlap by 0.01 eV (within the method's error of touching), though its smaller barrier is near enough to zero for the method's error to change the type", "first_layer": {"material": "Hg0.1875Cd0.8125S0.5625Te0.4375", "cell": "one special quasirandom structure of 32 atoms", "unstrained_a_by_Vegards_law_A": 6.159, "mean_strain_in_plane_percent": -0.81, "strain_along_growth_axis_percent": 0.64, "mean_tensile_stress_in_plane_GPa": -0.5, "mean_bond_lengths_A": {"Cd–S": 2.555, "Cd–Te": 2.798, "Hg–S": 2.599, "Hg–Te": 2.793}, "band_gap_eV": {"HSE06": 1.171, "HSE06 with spin–orbit coupling": 1.021}, "HSE06_valleys_above_conduction_edge_eV": {"Γ": [0.0], "L": [1.68, 1.63, 1.59, 1.63], "X": [2.32, 2.33, 2.14], "Δ": [2.41, 2.41, 2.21]}, "splitting_of_top_two_valence_bands_from_its_parents_under_this_strain_eV": 0.043, "small_cells_own_highest_level_above_the_valence_edge_eV": 0.087, "structure_before_relaxing": {"cell_A": [[8.639, 0.0, 0.0], [0.0, 12.218, 0.0], [0.0, 0.0, 8.753]], "symbols": ["Hg", "Te", "Cd", "S", "Cd", "S", "Cd", "Te", "Hg", "Te", "Hg", "S", "Cd", "Te", "Cd", "S", "Cd", "S", "Cd", "Te", "Cd", "S", "Cd", "Te", "Cd", "S", "Cd", "S", "Cd", "S", "Cd", "Te"], "positions_A": [[0.0, 0.0, 1.094], [0.0, 1.527, 3.282], [2.16, 3.054, 3.282], [2.16, 4.582, 1.094], [0.0, 0.0, 5.471], [0.0, 1.527, 7.659], [2.16, 3.054, 7.659], [2.16, 4.582, 5.471], [0.0, 6.109, 1.094], [0.0, 7.636, 3.282], [2.16, 9.164, 3.282], [2.16, 10.691, 1.094], [0.0, 6.109, 5.471], [0.0, 7.636, 7.659], [2.16, 9.164, 7.659], [2.16, 10.691, 5.471], [4.32, 0.0, 1.094], [4.32, 1.527, 3.282], [6.48, 3.054, 3.282], [6.48, 4.582, 1.094], [4.32, 0.0, 5.471], [4.32, 1.527, 7.659], [6.48, 3.054, 7.659], [6.48, 4.582, 5.471], [4.32, 6.109, 1.094], [4.32, 7.636, 3.282], [6.48, 9.164, 3.282], [6.48, 10.691, 1.094], [4.32, 6.109, 5.471], [4.32, 7.636, 7.659], [6.48, 9.164, 7.659], [6.48, 10.691, 5.471]]}, "structure_after_relaxing": {"cell_A": [[8.639, 0.0, 0.0], [0.0, 12.218, 0.0], [0.0, 0.0, 8.766]], "symbols": ["Hg", "Te", "Cd", "S", "Cd", "S", "Cd", "Te", "Hg", "Te", "Hg", "S", "Cd", "Te", "Cd", "S", "Cd", "S", "Cd", "Te", "Cd", "S", "Cd", "Te", "Cd", "S", "Cd", "S", "Cd", "S", "Cd", "Te"], "positions_A": [[0.008, -0.197, 1.037], [0.063, 1.453, 3.279], [2.333, 3.09, 3.11], [2.307, 4.521, 1.031], [0.183, -0.051, 5.651], [0.073, 1.42, 7.735], [2.179, 2.909, 7.813], [2.261, 4.524, 5.506], [0.158, 5.892, 1.077], [0.007, 7.709, 3.216], [2.227, 9.377, 3.294], [2.251, 10.726, 1.067], [-0.011, 6.098, 5.48], [0.057, 7.734, 7.723], [2.327, 9.371, 7.67], [2.271, 10.736, 5.511], [4.306, 0.016, 1.085], [4.247, 1.41, 3.23], [6.303, 2.884, 3.294], [6.381, 4.52, 1.051], [4.193, 0.191, 5.477], [4.271, 1.426, 7.716], [6.495, 2.706, 7.677], [6.362, 4.523, 5.534], [4.174, 6.288, 1.083], [4.26, 7.717, 3.23], [6.3, 9.241, 3.104], [6.387, 10.746, 1.057], [4.303, 6.458, 5.477], [4.255, 7.711, 7.717], [6.314, 9.178, 7.826], [6.427, 10.725, 5.49]]}}, "second_layer": {"material": "GaSb", "cell": "four atoms", "unstrained_a_by_Vegards_law_A": 6.109, "mean_strain_in_plane_percent": 0.0, "strain_along_growth_axis_percent": 0.0, "mean_tensile_stress_in_plane_GPa": -0.1, "mean_bond_lengths_A": {"Ga–Sb": 2.645}, "band_gap_eV": {"HSE06": 0.815, "HSE06 with spin–orbit coupling": 0.593}, "HSE06_valleys_above_conduction_edge_eV": {"Γ": [-0.0], "L": [0.19, 0.19, 0.19, 0.19], "Δ": [0.55, 0.55, 0.55], "X": [0.6, 0.6, 0.6]}, "r2SCAN_splitting_of_top_two_valence_bands_eV": 0.0, "structure_before_relaxing": {"cell_A": [[4.32, 0.0, 0.0], [0.0, 6.109, 0.0], [0.0, 0.0, 4.32]], "symbols": ["Ga", "Sb", "Ga", "Sb"], "positions_A": [[0.0, 0.0, 1.08], [0.0, 1.527, 3.24], [2.16, 3.054, 3.24], [2.16, 4.582, 1.08]]}, "structure_after_relaxing": {"cell_A": [[4.32, 0.0, 0.0], [0.0, 6.109, 0.0], [0.0, 0.0, 4.32]], "symbols": ["Ga", "Sb", "Ga", "Sb"], "positions_A": [[0.0, 0.0, 1.08], [0.0, 1.527, 3.24], [2.16, 3.054, 3.24], [2.16, 4.582, 1.08]]}}, "superlattice_before_relaxing": {"cell_A": [[8.639, 0.0, 0.0], [0.0, 12.218, 0.0], [0.0, 0.0, 34.81]], "symbols": ["Hg", "Te", "Cd", "S", "Cd", "S", "Cd", "Te", "Hg", "Te", "Hg", "S", "Cd", "Te", "Cd", "S", "Cd", "S", "Cd", "Te", "Cd", "S", "Cd", "Te", "Cd", "S", "Cd", "S", "Cd", "S", "Cd", "Te", "Hg", "Te", "Cd", "S", "Cd", "S", "Cd", "Te", "Hg", "Te", "Hg", "S", "Cd", "Te", "Cd", "S", "Cd", "S", "Cd", "Te", "Cd", "S", "Cd", "Te", "Cd", "S", "Cd", "S", "Cd", "S", "Cd", "Te", "Ga", "Sb", "Ga", "Sb", "Ga", "Sb", "Ga", "Sb", "Ga", "Sb", "Ga", "Sb", "Ga", "Sb", "Ga", "Sb", "Ga", "Sb", "Ga", "Sb", "Ga", "Sb", "Ga", "Sb", "Ga", "Sb", "Ga", "Sb", "Ga", "Sb", "Ga", "Sb", "Ga", "Sb", "Ga", "Sb", "Ga", "Sb", "Ga", "Sb", "Ga", "Sb", "Ga", "Sb", "Ga", "Sb", "Ga", "Sb", "Ga", "Sb", "Ga", "Sb", "Ga", "Sb", "Ga", "Sb", "Ga", "Sb", "Ga", "Sb", "Ga", "Sb", "Ga", "Sb"], "positions_A": [[0.008, 12.021, 1.037], [0.063, 1.453, 3.279], [2.333, 3.09, 3.11], [2.307, 4.521, 1.031], [0.183, 12.167, 5.651], [0.073, 1.42, 7.735], [2.179, 2.909, 7.813], [2.261, 4.524, 5.506], [0.158, 5.892, 1.077], [0.007, 7.709, 3.216], [2.227, 9.377, 3.294], [2.251, 10.726, 1.067], [8.629, 6.098, 5.48], [0.057, 7.734, 7.723], [2.327, 9.371, 7.67], [2.271, 10.736, 5.511], [4.306, 0.016, 1.085], [4.247, 1.41, 3.23], [6.303, 2.884, 3.294], [6.381, 4.52, 1.051], [4.193, 0.191, 5.477], [4.271, 1.426, 7.716], [6.495, 2.706, 7.677], [6.362, 4.523, 5.534], [4.174, 6.288, 1.083], [4.26, 7.717, 3.23], [6.3, 9.241, 3.104], [6.387, 10.746, 1.057], [4.303, 6.458, 5.477], [4.255, 7.711, 7.717], [6.314, 9.178, 7.826], [6.427, 10.725, 5.49], [0.008, 12.021, 9.803], [0.063, 1.453, 12.044], [2.333, 3.09, 11.876], [2.307, 4.521, 9.796], [0.183, 12.167, 14.416], [0.073, 1.42, 16.5], [2.179, 2.909, 16.578], [2.261, 4.524, 14.271], [0.158, 5.892, 9.842], [0.007, 7.709, 11.982], [2.227, 9.377, 12.059], [2.251, 10.726, 9.833], [8.629, 6.098, 14.245], [0.057, 7.734, 16.488], [2.327, 9.371, 16.436], [2.271, 10.736, 14.276], [4.306, 0.016, 9.85], [4.247, 1.41, 11.995], [6.303, 2.884, 12.059], [6.381, 4.52, 9.817], [4.193, 0.191, 14.242], [4.271, 1.426, 16.482], [6.495, 2.706, 16.443], [6.362, 4.523, 14.3], [4.174, 6.288, 9.849], [4.26, 7.717, 11.996], [6.3, 9.241, 11.87], [6.387, 10.746, 9.823], [4.303, 6.458, 14.242], [4.255, 7.711, 16.483], [6.314, 9.178, 16.591], [6.427, 10.725, 14.256], [0.0, -0.0, 18.611], [0.0, 1.527, 20.771], [2.16, 3.054, 20.771], [2.16, 4.582, 18.611], [0.0, -0.0, 22.931], [0.0, 1.527, 25.091], [2.16, 3.054, 25.091], [2.16, 4.582, 22.931], [0.0, -0.0, 27.25], [0.0, 1.527, 29.41], [2.16, 3.054, 29.41], [2.16, 4.582, 27.25], [0.0, -0.0, 31.57], [0.0, 1.527, 33.73], [2.16, 3.054, 33.73], [2.16, 4.582, 31.57], [0.0, 6.109, 18.611], [0.0, 7.636, 20.771], [2.16, 9.164, 20.771], [2.16, 10.691, 18.611], [0.0, 6.109, 22.931], [0.0, 7.636, 25.091], [2.16, 9.164, 25.091], [2.16, 10.691, 22.931], [0.0, 6.109, 27.25], [0.0, 7.636, 29.41], [2.16, 9.164, 29.41], [2.16, 10.691, 27.25], [0.0, 6.109, 31.57], [0.0, 7.636, 33.73], [2.16, 9.164, 33.73], [2.16, 10.691, 31.57], [4.32, -0.0, 18.611], [4.32, 1.527, 20.771], [6.48, 3.054, 20.771], [6.48, 4.582, 18.611], [4.32, -0.0, 22.931], [4.32, 1.527, 25.091], [6.48, 3.054, 25.091], [6.48, 4.582, 22.931], [4.32, -0.0, 27.25], [4.32, 1.527, 29.41], [6.48, 3.054, 29.41], [6.48, 4.582, 27.25], [4.32, -0.0, 31.57], [4.32, 1.527, 33.73], [6.48, 3.054, 33.73], [6.48, 4.582, 31.57], [4.32, 6.109, 18.611], [4.32, 7.636, 20.771], [6.48, 9.164, 20.771], [6.48, 10.691, 18.611], [4.32, 6.109, 22.931], [4.32, 7.636, 25.091], [6.48, 9.164, 25.091], [6.48, 10.691, 22.931], [4.32, 6.109, 27.25], [4.32, 7.636, 29.41], [6.48, 9.164, 29.41], [6.48, 10.691, 27.25], [4.32, 6.109, 31.57], [4.32, 7.636, 33.73], [6.48, 9.164, 33.73], [6.48, 10.691, 31.57]]}, "superlattice_after_relaxing": {"cell_A": [[8.639, 0.0, 0.0], [0.0, 12.218, 0.0], [0.0, 0.0, 34.81]], "symbols": ["Hg", "Te", "Cd", "S", "Cd", "S", "Cd", "Te", "Hg", "Te", "Hg", "S", "Cd", "Te", "Cd", "S", "Cd", "S", "Cd", "Te", "Cd", "S", "Cd", "Te", "Cd", "S", "Cd", "S", "Cd", "S", "Cd", "Te", "Hg", "Te", "Cd", "S", "Cd", "S", "Cd", "Te", "Hg", "Te", "Hg", "S", "Cd", "Te", "Cd", "S", "Cd", "S", "Cd", "Te", "Cd", "S", "Cd", "Te", "Cd", "S", "Cd", "S", "Cd", "S", "Cd", "Te", "Ga", "Sb", "Ga", "Sb", "Ga", "Sb", "Ga", "Sb", "Ga", "Sb", "Ga", "Sb", "Ga", "Sb", "Ga", "Sb", "Ga", "Sb", "Ga", "Sb", "Ga", "Sb", "Ga", "Sb", "Ga", "Sb", "Ga", "Sb", "Ga", "Sb", "Ga", "Sb", "Ga", "Sb", "Ga", "Sb", "Ga", "Sb", "Ga", "Sb", "Ga", "Sb", "Ga", "Sb", "Ga", "Sb", "Ga", "Sb", "Ga", "Sb", "Ga", "Sb", "Ga", "Sb", "Ga", "Sb", "Ga", "Sb", "Ga", "Sb", "Ga", "Sb", "Ga", "Sb"], "positions_A": [[0.003, 12.079, 0.792], [0.065, 1.17, 3.298], [2.285, 2.837, 3.018], [2.225, 4.404, 0.988], [0.17, 11.966, 5.707], [0.062, 1.231, 7.77], [2.175, 2.715, 7.761], [2.265, 4.293, 5.43], [0.168, 6.039, 0.781], [0.013, 7.497, 3.218], [2.193, 9.19, 3.305], [2.192, 10.538, 1.012], [8.631, 5.865, 5.472], [0.051, 7.507, 7.716], [2.317, 9.149, 7.66], [2.265, 10.548, 5.526], [4.309, -0.176, 1.05], [4.233, 1.189, 3.232], [6.328, 2.611, 3.226], [6.451, 4.452, 1.108], [4.19, -0.001, 5.501], [4.274, 1.236, 7.735], [6.49, 2.532, 7.649], [6.36, 4.292, 5.468], [4.166, 6.142, 1.201], [4.25, 7.554, 3.345], [6.316, 9.018, 3.062], [6.434, 10.532, 0.982], [4.302, 6.227, 5.544], [4.257, 7.503, 7.757], [6.317, 8.977, 7.775], [6.419, 10.528, 5.449], [-0.0, 11.834, 9.836], [0.067, 1.229, 12.099], [2.335, 2.854, 11.809], [2.292, 4.317, 9.763], [0.16, 11.951, 14.495], [0.025, 1.317, 16.553], [2.168, 2.815, 16.619], [2.282, 4.285, 14.208], [0.151, 5.71, 9.874], [0.014, 7.5, 12.038], [2.217, 9.201, 12.033], [2.244, 10.528, 9.814], [8.64, 5.829, 14.273], [0.034, 7.545, 16.485], [2.343, 9.185, 16.43], [2.268, 10.549, 14.263], [4.311, -0.197, 9.857], [4.246, 1.182, 12.019], [6.305, 2.651, 12.041], [6.382, 4.312, 9.821], [4.199, 0.002, 14.309], [4.303, 1.331, 16.561], [6.483, 2.769, 16.649], [6.357, 4.292, 14.287], [4.17, 6.069, 9.879], [4.252, 7.525, 12.009], [6.305, 9.025, 11.823], [6.392, 10.532, 9.788], [4.315, 6.222, 14.223], [4.287, 7.475, 16.507], [6.301, 9.053, 16.589], [6.411, 10.521, 14.207], [0.01, 0.136, 18.589], [0.001, 1.742, 20.72], [2.178, 3.255, 20.847], [2.18, 4.687, 18.652], [0.003, 0.196, 22.876], [0.006, 1.719, 25.051], [2.167, 3.248, 25.13], [2.161, 4.79, 22.984], [0.003, 0.195, 27.211], [-0.001, 1.734, 29.361], [2.164, 3.255, 29.464], [2.165, 4.775, 27.29], [0.009, 0.193, 31.495], [0.023, 1.717, 33.63], [2.218, 3.214, 33.779], [2.161, 4.789, 31.634], [0.013, 6.156, 18.729], [0.002, 7.835, 20.77], [2.172, 9.357, 20.774], [2.182, 10.866, 18.615], [0.004, 6.32, 22.936], [0.007, 7.845, 25.09], [2.167, 9.371, 25.116], [2.159, 10.876, 22.94], [0.003, 6.296, 27.221], [-0.002, 7.829, 29.367], [2.162, 9.346, 29.447], [2.165, 10.889, 27.283], [0.005, 6.327, 31.525], [0.02, 7.89, 33.637], [2.206, 9.365, 33.795], [2.164, 10.888, 31.606], [4.318, 0.164, 18.618], [4.329, 1.733, 20.761], [6.471, 3.272, 20.834], [6.467, 4.699, 18.637], [4.322, 0.177, 22.902], [4.321, 1.713, 25.067], [6.48, 3.24, 25.113], [6.485, 4.791, 22.978], [4.321, 0.204, 27.236], [4.326, 1.735, 29.392], [6.481, 3.267, 29.425], [6.478, 4.778, 27.258], [4.313, 0.196, 31.529], [4.307, 1.617, 33.733], [6.436, 3.133, 33.643], [6.48, 4.794, 31.587], [4.313, 6.239, 18.537], [4.329, 7.825, 20.694], [6.479, 9.374, 20.805], [6.467, 10.873, 18.647], [4.322, 6.312, 22.888], [4.322, 7.839, 25.064], [6.482, 9.363, 25.137], [6.486, 10.878, 22.972], [4.321, 6.31, 27.228], [4.325, 7.827, 29.402], [6.481, 9.362, 29.466], [6.478, 10.891, 27.295], [4.316, 6.326, 31.581], [4.296, 7.786, 33.777], [6.43, 9.318, 33.8], [6.479, 10.89, 31.636]]}, "run_times": ["r²SCAN+rVV10 relaxation of a strained layer in VASP, 2 runs (4 to 32 atoms): 118 to 3,958 s each on 16 vCPUs (AMD EPYC).", "r²SCAN and HSE06 levels of a strained layer in VASP, 2 runs (4 to 32 atoms): 167 to 1,967 s each on 16 vCPUs (Intel Xeon).", "r²SCAN levels of a strained layer, without and with spin–orbit coupling, in VASP, 2 runs (4 to 32 atoms): 142 to 2,050 s each on 16 vCPUs (AMD EPYC).", "r²SCAN relaxation of the superlattice in VASP (128 atoms): 4,475 s on 60 vCPUs (AMD EPYC)."]}